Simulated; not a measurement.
{"formula": "Mg3ZrRh4", "space_group": "R-3m", "property": "Bader charges", "method": {"name": "r²SCAN, with Bader's analysis of the density", "program": "our DFT code", "known_error": "In our tests on over 100 crystals, our DFT code's and VASP's mean charges of an element differed by 0.01 e in the median, and by about 0.3 e at most, in perchlorates, where our DFT code's match a calculation with all the electrons."}, "notes": ["Sites are numbered by element in the order of the structure's list, and are given only where an element's atoms differ by 0.05 e or more.", "A Bader charge is not an oxidation state: in a salt it's usually smaller, and in an alloy it also counts how the atoms share the space.", "Our own script averages the atoms' charges, and gives any maximum of the density on a bond between two like atoms of a non-metal or metalloid to those atoms.", "Electrons between the atoms, as in an electride, count as an atom's unless the density has a maximum there."], "structure": {"cell": {"a": 4.45, "c": 21.649}, "sites": [["Mg", "3a", 0, 0, 0], ["Mg", "6c", 0, 0, 0.2534], ["Zr", "3b", 0, 0, 0.5], ["Rh", "6c", 0, 0, 0.125], ["Rh", "6c", 0, 0, 0.3762]], "relaxed_in": "r²SCAN", "starting_structure": "a calculated one from the Alexandria database"}, "values": {"mean_charges_e": {"Mg": 1.58, "Zr": 1.65, "Rh": -1.6}, "charges_of_unlike_sites_e": {"Rh1": -1.52, "Rh2": -1.68}, "mean_basin_volumes_Å3": {"Mg": 5.2, "Zr": 12.6, "Rh": 23.9}}, "ground_state": {"method": "r²SCAN", "program": "our DFT code", "energy_above_hull_meV_per_atom": 6, "magnetic_order": "none"}, "notes_on_the_results": {"notes": ["The remaining notes are on the crystal's structure and ground state.", "The crystal lies 6 meV per atom above another structure of this formula, one from OQMD in space group P4/mmm."]}, "run_times": {"this_property": ["Our DFT code, r²SCAN single point with Bader charges (8 atoms, 864 k-points): 18 s on 4 vCPUs (AMD EPYC)."]}}